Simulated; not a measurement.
{"formula": "C7H9NO", "space_group": "Pc", "property": "refractive index and optical absorption", "method": {"name": "r²SCAN+rVV10 by independent particles, moved to HSE06's gap, without excitons, local fields, phonons or spin–orbit coupling", "program": "dft", "known_error": "In our tests on three crystals of molecules or rare-gas atoms the refractive index was 6 to 9% too high, partly because their relaxed cells are denser than the measured ones."}, "notes": ["Local fields, which are strong in a molecule or a molecular ion, would lower the index most along its bonds, and can halve the birefringence, though they hardly changed a carbonate's.", "The onsets rest on HSE06's gap, which is too narrow in such crystals, and leave out excitons, which lower a real edge and so take back much of that error, or reverse it. In our two tests, that gap lay 0.3 and 0.4 eV above the measured edge of absorption.", "Coordinates of k are in the reciprocal axes of the conventional cell.", "The remaining notes are on the crystal's structure and ground state.", "In a crystal of molecules, the gap in r²SCAN+rVV10 was typically 35 to 45% narrower than by G₀W₀ in our tests."], "structure": {"cell": {"a": 5.483, "b": 7.705, "c": 7.733, "beta": 111.73}, "sites": [["C", "2a", 0, 0.1294, 0], ["C", "2a", 0.0461, 0.2997, 0.748], ["C", "2a", 0.255, 0.1743, 0.1168], ["C", "2a", 0.2974, 0.3442, 0.8683], ["C", "2a", 0.4043, 0.2833, 0.0503], ["C", "2a", 0.8977, 0.1911, 0.8172], ["C", "2a", 0.9344, 0.3617, 0.5507], ["H", "2a", 0.056, 0.4633, 0.5266], ["H", "2a", 0.2358, 0.0413, 0.3397], ["H", "2a", 0.4141, 0.4272, 0.8156], ["H", "2a", 0.4875, 0.1765, 0.3956], ["H", "2a", 0.6034, 0.3173, 0.139], ["H", "2a", 0.5637, 0.0659, 0.7552], ["H", "2a", 0.7359, 0.4129, 0.5157], ["H", "2a", 0.9219, 0.2558, 0.4528], ["H", "2a", 0.8805, 0.0468, 0.0507], ["O", "2a", 0.6555, 0.1469, 0.6977], ["N", "2a", 0.3678, 0.0984, 0.2941]], "relaxed_in": "r²SCAN+rVV10", "starting_structure": "a measured one from the Crystallography Open Database"}, "values": {"refractive_index_at_long_wavelengths": 1.76, "electronic_permittivity": 3.11, "refractive_index_at_589_nm": 1.81, "refractive_index_at_589_nm_by_polarisation": {"along b": 1.68, "at 28° from a": 1.75, "at 50° from c": 1.98}, "birefringence_at_long_wavelengths": 0.263, "birefringence_at_589_nm": 0.301, "abbe_number": 23, "onset_of_direct_absorption_at_1_per_μm_eV": 4.78, "onset_above_band_gap_eV": 0.09, "onset_of_direct_absorption_at_10_per_μm_eV": 4.79, "direct_absorption_at_589_nm_per_μm": 0, "efficiency_of_an_ideal_solar_cell_0.5_μm_thick_by_direct_absorption_percent": 0.0}, "ground_state": {"method": "r²SCAN+rVV10", "program": "dft", "energy_above_hull_meV_per_atom": 125, "magnetic_order": "none"}, "notes_on_the_results": {"notes": ["Every transition is moved up by 0.81 eV, which makes the least direct gap 4.78 eV, as in HSE06. The band gap in HSE06 is 4.68 eV, and without phonons nothing is absorbed between the two.", "The transition across r²SCAN+rVV10's least direct gap, at a point near k = (0.01, 0.15, 0), is weak: its Kane energy 2|p|²/m is 0.65 eV, as a mean over polarisations. The first transition at that point whose mean Kane energy is 1 eV or more lies 0.61 eV higher. But absorption is strong just above that gap, so the transition across the least direct gap doesn't describe the edge.", "The polarisations' onsets lie close together: their spread, from where one reaches 1 per μm to where all do, is 0.03 eV.", "Up to 12 eV, the mean ε₂, smoothed by 0.1 eV, has peaks of 4.9 at 5.0 eV, 4.1 at 5.5 eV, 5.4 at 6.2 eV and 1.3 at 7.2 eV.", "The remaining notes are on the crystal's structure and ground state.", "Its volume ends 6% smaller than in the measured structure from which it began. The calculation leaves out thermal and zero-point expansion."]}, "run_times": {"this_property": ["HSE06 single point with band energies (36 atoms, 20 k-points, bands at 8 k-points): 16 s on 16 vCPUs (AMD EPYC).", "r²SCAN+rVV10 single point with independent-particle optics (36 atoms, 60 k-points, 128 bands, k·p interpolation between the k-points): 14 s on 16 vCPUs (AMD EPYC).", "r²SCAN+rVV10 single point with independent-particle optics (36 atoms, 60 k-points, 1 k-point for the optics, 52 empty bands): 14 s on 16 vCPUs (AMD EPYC).", "Together these used 12 vCPU-minutes."]}}